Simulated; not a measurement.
{"material": "amorphous Al₉₁Mg₉ oxide", "nominal_atomic_percent": {"Al": 37.07, "Mg": 3.67, "O": 59.27}, "how_its_cells_were_made": "The learned potential PET-MAD-S 1.6 cooled 6 melts of about 102 atoms (starting temperature 2900 to 3300 K) at 63 to 73 K/ps, with its pressure corrected to DFT's, to 45% of their starting temperature, and then to 300 K in a few ps. VASP, in r²SCAN+rVV10 without spin, then relaxed each glass's atoms and volume at 0 K. Springs kept the hot anions from pairing. So fast a quench leaves more disorder than a real glass has, and the composition may really crystallise or unmix.", "cell": "Number 4 of 6. One cell's values scatter about the glass's.", "atoms_in_the_cell": {"Al": 36, "Mg": 4, "O": 58}, "structure": {"method": "A learned potential's quench, last relaxed in r²SCAN+rVV10 by our DFT code.", "cubic_cell_side_angstrom": 10.151, "positions_angstrom": {"Al": [[9.79, 1.7, 1.59], [2.24, 6.28, 8.68], [6.53, 4.5, 3.84], [7.57, 2.12, 5.95], [2.33, 2.77, 1.67], [9.33, 8.75, 1.57], [0.85, 8.59, 8.21], [3.29, 3.55, 9.31], [6.37, 3.62, 8.96], [1.5, 7.42, 3.41], [9.49, 0.32, 6.77], [0.35, 2.25, 4.39], [7.89, 4.95, 6.51], [7.68, 4.11, 1.21], [9.85, 6.26, 0.13], [9.25, 7.85, 6.28], [4.53, 1.09, 9.51], [8.52, 10.11, 4.0], [6.69, 9.88, 7.86], [9.43, 3.84, 8.44], [2.62, 5.88, 1.31], [6.13, 7.14, 6.7], [4.97, 9.5, 1.86], [5.08, 2.37, 1.99], [0.85, 5.46, 5.7], [5.81, 9.75, 4.97], [6.67, 7.67, 2.86], [6.99, 7.91, 9.94], [10.12, 4.97, 2.76], [1.3, 1.03, 8.99], [7.37, 0.97, 0.45], [4.93, 3.97, 6.52], [2.73, 7.5, 6.05], [4.26, 6.1, 4.38], [2.83, 10.14, 4.25], [4.37, 1.42, 6.69]], "Mg": [[1.6, 3.02, 7.05], [2.14, 9.72, 1.17], [4.2, 8.2, 9.14], [2.96, 3.25, 4.56]], "O": [[0.68, 6.94, 9.05], [0.39, 6.13, 4.05], [0.31, 2.44, 8.49], [6.24, 1.92, 9.53], [4.56, 7.32, 5.7], [5.59, 8.88, 3.51], [2.57, 4.24, 0.72], [4.94, 0.28, 7.94], [7.1, 0.8, 4.64], [7.05, 9.64, 9.57], [3.4, 9.92, 2.61], [8.99, 0.18, 0.94], [6.04, 6.22, 3.61], [2.24, 8.5, 4.64], [0.81, 6.0, 1.53], [7.93, 6.73, 6.15], [9.41, 1.86, 5.75], [9.55, 1.18, 3.26], [4.04, 2.38, 0.53], [9.34, 9.33, 5.31], [3.24, 6.71, 10.09], [7.63, 3.85, 5.09], [1.29, 9.52, 9.64], [8.41, 5.01, 2.54], [2.91, 1.81, 8.67], [0.76, 7.2, 6.4], [9.72, 4.85, 6.94], [6.08, 5.33, 6.76], [3.59, 2.69, 2.88], [4.74, 3.86, 8.37], [4.79, 4.4, 4.69], [6.5, 8.91, 6.36], [7.87, 0.89, 7.3], [7.77, 3.64, 7.83], [1.1, 3.73, 5.18], [9.29, 4.68, 9.96], [0.81, 8.56, 2.22], [8.62, 7.49, 0.49], [4.23, 0.3, 5.32], [8.35, 2.49, 0.92], [5.83, 2.4, 6.39], [3.43, 2.86, 6.36], [2.21, 4.6, 8.25], [6.01, 7.56, 8.5], [6.31, 3.53, 2.41], [9.24, 8.78, 7.77], [1.85, 1.37, 4.48], [0.66, 3.3, 2.62], [1.31, 1.52, 0.88], [2.66, 5.8, 5.48], [5.98, 7.98, 1.25], [6.0, 0.83, 1.74], [3.07, 6.46, 2.92], [4.12, 9.71, 0.22], [8.2, 8.63, 2.96], [1.03, 0.17, 7.35], [6.63, 4.79, 0.04], [2.75, 7.81, 7.8]]}}, "density": {"method": "The volume that VASP's r²SCAN+rVV10 gave after the learned potential's quench.", "known_error": "It was 4% from the measured density (root mean square) in 45 oxide glasses and dense films.", "g_per_cm3": 3.17}, "thermal_conductivity": {"method": "Calculated by the harmonic theory of Allen and Feldman, in r²SCAN+rVV10 without spin, by our plane-wave PAW DFT code. That relaxed the cell's atoms again at its volume, to 0.003 eV/Å, and found its force constants by perturbation theory, at 500 eV and Γ. They were interpolated to 4×4×4 wavevectors, with the long-ranged forces of the Born charges. A mode's diffusivity sums its couplings to the others by the heat flux, and we gave that sum's delta function a Gaussian's standard deviation of 1.6 meV, which is four spacings of the lower half of the modes. The modes have Bose–Einstein statistics, and the structure is frozen at every temperature. Anharmonicity, the long free paths of sound waves, any electrons' heat and a film's interfaces are left out.", "known_error": "It usually reads low, and it failed its check on films. For about 55 bulk oxide glasses at room temperature, it gave a median 0.8 of the measured value, and 0.65 to 1.1 for eight in ten. About a quarter of those were measured as diffusivities, which we multiplied by our own heat capacities. For 19 oxide and nitride films the median was 0.8 too, but that range was 0.5 to 1.6, and it predicted the changes between one laboratory's films no better than assuming none. In–Zn and In–Ga–Zn oxides read 0.45 to 0.75, and no oxide of Hf or Zr could be checked. Other temperatures are nearly unchecked, and the cold values can be much lower still, as Si₃N₄'s was at 100 K.", "at_300_k_w_per_m_k": 1.54, "along_x_y_and_z_at_300_k_w_per_m_k": [1.52, 1.57, 1.54], "by_temperature_w_per_m_k": {"100 K": 0.565, "150 K": 0.916, "200 K": 1.19, "250 K": 1.39, "300 K": 1.54, "400 K": 1.74, "500 K": 1.85, "600 K": 1.92}}, "dielectric_response": {"method": "Perturbation theory in r²SCAN+rVV10 by our DFT code, on a shifted 2×2×2 mesh, with the ions' part from the harmonic modes at Γ. One soft mode can dominate that part in a cell.", "known_error": "These weren't themselves checked against measurements. In 356 oxide cells both constants were a median 2% above those of a method in VASP, whose static constant erred by about 25% against measured oxides. That one was 1.6 to 1.8 times too high for five of nine films with much La or Zr, and only 0.4 to 0.6 of the four highest measured constants, those of Nb₂O₅, SrTa₂O₆, LaLuO₃ and a bismuth borate.", "electronic_dielectric_constant": 2.83, "static_dielectric_constant": 9.67, "mean_born_charges_e": {"Al": 2.74, "Mg": 2.05, "O": -1.84}}, "run_times": ["r²SCAN+rVV10 relaxation, perturbation theory with a field and Allen–Feldman sums in our DFT code (98 atoms): 375 s on 16 vCPUs (AMD EPYC)."]}